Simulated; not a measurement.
{"formula": "Nb2O5", "space_group": "C2/m", "property": "point defect", "of": {"defect": "W on Nb's site"}, "method": {"name": "HSE06 supercell at one k-point, with the atoms relaxed from where r²SCAN left them after a search in PBEsol, and corrected for its size, with r²SCAN's changes of energy in a larger supercell of 140 atoms", "program": "VASP 6.6.1, with our DFT code for the band gap and the permittivities, and pydefect 0.10.1 for the correction", "known_error": "Twenty donors' levels were 0.13 eV from measured ones on average, but the eight deeper than 0.1 eV were 0.3 off and the worst 1.2; those tests had no larger supercell and no relaxation in the hybrid."}, "notes": ["Charges from +1 to −1 were calculated, in a supercell of 63 atoms whose images lie 9.5 Å apart. There, at one mean-value k-point, away from Γ, VASP relaxed 14 defect structures with PBEsol, and then, with r²SCAN, the best at each charge that the defect held. A relaxation stops, often at its first step in the second functional, once it is predicted to gain under 4 meV more in the first or 8 meV in the second, and that gain is counted. One that runs out of steps may have up to 50 meV left. The size correction (after Kumagai and Oba) uses a static permittivity of 12 to 27 by axis.", "Only the nearest neighbours are listed, so longer bonds may be left out.", "In such a compound of Nb, HSE06's gap may be too wide as well as too narrow, and the levels' depths err with it.", "The remaining notes are on the crystal's structure and ground state.", "The gap in r²SCAN is typically 20 to 30% too narrow, by our tests."], "caution": "The crystal's structure or ground state is in some doubt; see the notes after the results.", "values": {"host_band_gap_eV": 3.81, "stable_charges": [1, 0], "further_charges_may_be_stable": true, "transition_levels": [{"charges": "+1/0", "above_valence_band_eV": 3.31, "below_conduction_band_eV": 0.5}], "capture_of_a_carrier": {"charge_before": 0, "captures": "hole", "zero_phonon_line_eV": 3.31, "relaxation_energy_eV": 0.91, "mean_phonon_energy_meV": 95, "huang_rhys_factor": 9.6, "classical_barrier_to_nonradiative_capture_eV": 1.57, "emission_peak_if_radiative_eV": 2.4, "emission_width_at_300_K_eV": 0.71}}, "structure": {"cell": {"a": 12.895, "b": 3.824, "c": 3.983, "beta": 90.7}, "sites": [["Nb", "4i", 0.1463, 0, 0.0664], ["O", "2a", 0, 0, 0], ["O", "4i", 0.1487, 0, 0.512], ["O", "4i", 0.3152, 0, 0.996]], "relaxed_in": "r²SCAN", "starting_structure": "a calculated one from the Materials Project"}, "ground_state": {"method": "r²SCAN", "program": "our DFT code", "energy_above_hull_meV_per_atom": 8, "magnetic_order": "none"}, "notes_on_the_results": {"notes": ["VASP then relaxed the perfect cell and four of the defect's structures in HSE06, on the same lattice. The perfect cell's atoms moved by up to 0.03 Å, which gained 0.10 eV, and the defect's structures were given the same moves beforehand. The valence-band top is the perfect cell's highest level, moved by r²SCAN's step from its k-point to the true top. The gap of 3.81 eV is HSE06's by our DFT code on r²SCAN's structure, plus the 0.09 eV by which relaxing widened it at the cell's k-point.", "With r²SCAN, VASP also relaxed the states that are stable or nearly so in a larger supercell, of 140 atoms whose images lie 12.9 Å apart, and corrected them likewise. That changed their energies by +0.04 eV at +1, +0.04 eV at 0 and +0.14 eV at −1. HSE06 wasn't run in that cell, and its energies at those charges are given the same changes.", "As the Fermi level rises through the gap, the defect's charge goes from +1 to 0. (+1/0) lies 3.31 eV above the valence-band top and 0.50 eV below the conduction-band bottom. No negative state was found to be stable in the gap (but no starting structure put a second electron into the first one's distortion).", "Counting from the valence-band top, the study from r²SCAN's energies, in HSE06's gap of 3.72 eV on r²SCAN's structure, has (+1/0) at 3.16 eV. That study's energy at a charge of 0 isn't plain r²SCAN's, whose self-interaction tends to spread a carrier. The trapped electron's energy is taken from its orbital, as calculated in the same structure without that carrier.", "At a charge of +1, it has 5 O at 1.73 to 2.09 Å, where Nb had 5 O at 1.76 to 2.19 Å. At a charge of 0, with one unpaired electron and 69% of the atoms' spin on one W, it has 5 O at 1.73 to 2.05 Å, where Nb had 5 O at 1.76 to 2.19 Å.", "The defect's own relaxation in HSE06 gained 0.01 eV at +1, 0.01 eV at 0 and 0.04 eV at −1. With self-interaction taken out, the study in r²SCAN traps an electron 0.56 eV from the conduction-band bottom, at a charge of 0. Methods can differ by half an eV or more on such a carrier, even on one structure.", "At a charge of 0 the defect can capture a hole from the valence-band top, which frees 3.31 eV. The atoms then move, by 1.5 amu^½ Å in mass-weighted distance, and give 0.91 eV to phonons, so the emission peaks at 2.40 eV. Of that relaxation, 0.35 eV is the correction for the cell's size, mostly for the ions' polarisation beyond it. The motion and its forces are only those within the cell. By the forces that set off that motion, the phonons' mean energy is 95 meV, and so the Huang–Rhys factor is 9.6. That makes the band 0.69 eV wide at half its height in the cold, and 0.71 eV at 300 K. The two states' parabolas cross 1.6 eV up, which is the classical barrier to capture without light. Any error in HSE06's gap passes into these energies. Stiff modes rule the phonons' mean energy, so the Huang–Rhys factor is a lower bound. In our one test, HSE06 put the emission of C in GaN 0.6 eV too low.", "Where W has a partly filled d or f shell, its levels are less sure, since its starting structures and spins are r²SCAN's, and a hybrid too can misplace such a shell. At a charge of −1 the extra electrons spread widely from each of the search's usual starting structures that settled in PBEsol, whose conduction band lies too low. So four distorted starting structures were relaxed again at a k-point where that band lies 0.15 eV higher. The lowest structure that kept those electrons localised was relaxed in r²SCAN at the usual k-point, and kept them there too.", "The remaining notes are on the crystal's structure and ground state.", "The crystal lies 8 meV per atom above another structure of this formula, a measured one (COD 1528678) in space group C2/c."]}, "run_times": {"this_property": ["Our DFT code, r²SCAN single point (7 atoms, 100 k-points): 2 s on 4 vCPUs (AMD EPYC 9R45).", "Our DFT code, HSE06 single point with band energies (7 atoms, 100 k-points, bands at 3 k-points): 19 s on 16 vCPUs (AMD EPYC).", "Our DFT code, r²SCAN single point with band energies (7 atoms, 192 k-points, bands at 4 k-points): 5 s on 4 vCPUs (Intel Xeon Platinum 8488C).", "Our DFT code, r²SCAN DFPT Γ-point phonons, permittivity and Born charges with their ground state (7 atoms, 100 k-points, further k-points of its own for the field's response): 43 s on 4 vCPUs (Intel Xeon 6975P-C).", "pydefect, finite-size charge corrections, 27 runs: 2 to 3 s each on 4 vCPUs, summing to 62 s.", "Its runs, timed or not, include those on the perfect crystal, and the semilocal search for the defect's structures."]}}